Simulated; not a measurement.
{"material": "amorphous Ge₃₆Se₃₅Te₂₉", "family": "selector and phase-change alloys", "design": {"base": "Ge", "second": "Te", "second_percent": 29, "third": "Se", "third_percent": 35, "fourth": null, "fourth_percent": 0}, "nominal_atomic_percent": {"Ge": 36.0, "Se": 35.0, "Te": 29.0}, "method": "One cell of this glass, which learned potentials quenched from the melt and DFT then relaxed. One cell's values scatter about the glass's. The melts were cooled under a load, which was chosen to bring six trial glasses near their measured densities. So fast a quench leaves more disorder than a real glass has, and the composition may really crystallise or unmix. VASP then calculated the cells in r²SCAN+rVV10 at one k-point, without spin. A cell counts as relaxed if no force is over 0.15 eV/Å. A learned potential proposes how the ions follow a strain or a field, and directions in which it slides are pinned. That can leave one cell's modulus a fifth too high. The moduli are Voigt's averages, an upper bound. Neighbours are counted within 0.4 Å of the sum of their covalent radii but not across four-membered rings, and their means are over the atoms. The mean bond length averages each kind of bond's median. The formation energy is from the elements' crystals and molecules, whose runs had their own cutoff and k-meshes, with no correction. The electrons' responses are plain r²SCAN's. The spectrum is of independent electrons on a finer mesh, with the empty bands raised by HSE06's shift. Tauc's line is fitted where α is 100,000 to 400,000 per cm. The index is at 1550 nm, from that spectrum alone. The index leaves out the defects' absorption, below the Tauc gap or under 0.25 eV in r²SCAN. A nearly gapless cell's index can be a fifth from the others'.", "check_against_measurements": {"summary": "Against measurements on chalcogenide films and glasses, this method's mean error, and its root-mean-square error in a change, were: density 3% low and 4% (32 cases, and 1 with no value); Young's modulus 14% low and 20% (32 cases); index 7% high and 11% (18 cases); dielectric constant κ 4% high and 24% (8 cases, and 2 with no value); Tauc gap 22% low and 29% (27 cases). Over amorphous materials of all sorts, they were 1% high and 2% for 50 bond lengths, and 1% high and 13% for 53 coordination numbers. Between like materials the Tauc gap did no better than predicting no change. There were too few cases to judge dielectric constant κ. No formation energy or thermal conductivity was compared.", "properties": {"density": {"bar": "met", "least_change_taken_as_resolved": "10%"}, "Young's modulus": {"bar": "missed, with an error in a change of 20%, against a bar of 13% and 44% for predicting no change", "least_change_taken_as_resolved": "22%"}, "refractive index": {"bar": "missed, with an error in a change of 11%, against a bar of 3.5% and 22% for predicting no change", "least_change_taken_as_resolved": "13%"}, "mean bond length": {"bar": "missed, with an error in a change of 2.7% among films, against a bar of 2% and 22% for predicting no change", "least_change_taken_as_resolved": "4%"}, "mean coordination number": {"bar": "missed, with an error in a change of 13% (15% among films), against a bar of 10% and 69% for predicting no change", "least_change_taken_as_resolved": "17%"}}, "failed": {"Tauc gap, between like materials": "an error in a change of 29%, against a bar of 9% and 24% for predicting no change"}}, "atoms_in_the_cell": {"Ge": 36, "Se": 35, "Te": 29}, "density_g_per_cm3": 4.831, "youngs_modulus_gpa": 19.662, "mean_coordination": 2.72, "mean_bond_length_angstrom": 2.501, "formation_energy_ev_per_atom": -0.086, "static_dielectric_constant": 15.671, "refractive_index": 3.474, "tauc_gap_ev": 0.757, "bulk_modulus_gpa": 15.539, "shear_modulus_gpa": 7.626, "electronic_dielectric_constant": 9.859, "hse06_gap_between_levels_at_gamma_ev": 0.924, "failures": [], "structure_from_the_learned_potential": {"cubic_cell_side_angstrom": 14.504, "positions_angstrom": {"Ge": [[0.484, 9.209, 1.721], [9.773, 4.672, 7.604], [0.663, 4.325, 9.173], [6.68, 7.612, 4.346], [8.284, 12.205, 11.655], [8.184, 1.79, 6.646], [0.202, 7.105, 7.129], [11.284, 3.463, 9.191], [2.141, 0.938, 6.304], [0.912, 0.899, 10.98], [10.606, 2.764, 3.82], [6.567, 5.737, 1.526], [12.527, 14.135, 12.323], [6.153, 4.858, 12.494], [8.88, 6.162, 10.612], [10.687, 1.57, 14.466], [1.092, 10.523, 6.956], [14.017, 8.705, 12.997], [5.781, 10.235, 6.968], [9.964, 6.264, 3.471], [7.147, 13.117, 5.32], [3.83, 7.968, 6.405], [3.015, 12.842, 8.502], [10.075, 9.413, 11.885], [13.536, 12.887, 8.606], [9.495, 9.967, 3.295], [13.204, 9.335, 4.696], [7.607, 0.906, 12.183], [13.223, 0.693, 2.27], [12.975, 7.791, 1.73], [1.828, 2.257, 1.707], [5.435, 11.528, 14.203], [11.369, 12.919, 6.194], [2.807, 4.366, 6.08], [4.5, 4.528, 0.923], [3.144, 9.395, 13.827]], "Se": [[2.893, 4.802, 8.426], [3.475, 6.289, 4.811], [3.088, 11.718, 14.483], [7.903, 11.071, 6.26], [9.228, 8.097, 4.955], [5.933, 7.919, 7.565], [3.107, 13.115, 6.177], [6.59, 0.092, 7.114], [9.511, 3.904, 10.934], [14.055, 2.714, 1.354], [9.109, 13.804, 4.183], [0.997, 11.617, 9.361], [2.58, 8.171, 1.313], [0.571, 14.057, 12.844], [3.986, 5.416, 13.288], [7.833, 4.843, 14.194], [12.239, 1.155, 4.413], [13.308, 0.481, 9.824], [8.422, 0.848, 14.417], [10.902, 4.634, 5.334], [2.457, 4.505, 2.148], [2.225, 0.678, 3.559], [14.283, 10.628, 14.475], [12.888, 7.044, 4.008], [7.484, 3.928, 7.323], [9.813, 7.186, 12.57], [13.299, 9.253, 7.078], [13.894, 13.232, 6.33], [0.827, 10.069, 3.923], [2.185, 8.428, 8.091], [11.952, 2.049, 12.583], [6.688, 8.054, 1.858], [11.649, 11.029, 4.116], [11.627, 14.085, 0.927], [6.498, 6.425, 10.75]], "Te": [[8.125, 1.725, 3.877], [13.543, 6.367, 14.151], [4.359, 2.385, 5.595], [10.569, 8.568, 1.21], [14.052, 2.668, 7.453], [0.371, 4.015, 5.232], [3.08, 1.14, 14.246], [13.695, 6.4, 9.54], [12.567, 9.72, 11.068], [5.898, 13.253, 12.2], [11.208, 11.829, 8.796], [7.089, 11.97, 1.649], [4.968, 11.284, 9.226], [10.772, 3.782, 1.435], [4.277, 10.006, 4.861], [5.841, 2.56, 11.292], [7.403, 4.861, 3.816], [9.519, 11.206, 13.739], [5.297, 13.164, 3.471], [0.955, 3.4, 11.575], [0.553, 13.442, 2.647], [10.537, 1.272, 7.541], [5.611, 9.216, 13.041], [8.285, 10.127, 10.085], [9.571, 7.205, 8.328], [3.036, 0.745, 9.461], [5.362, 2.088, 0.949], [1.808, 8.519, 11.793], [9.268, 14.3, 10.487]]}}, "structure_relaxed_by_dft": {"cubic_cell_side_angstrom": 14.613, "positions_angstrom": {"Ge": [[0.535, 9.295, 1.693], [9.715, 4.746, 7.517], [0.694, 4.466, 9.457], [6.613, 7.683, 4.312], [8.427, 12.201, 11.847], [8.3, 1.868, 6.479], [0.479, 7.32, 7.367], [11.286, 3.638, 9.126], [1.965, 0.589, 7.003], [0.701, 0.819, 11.032], [10.677, 2.888, 3.74], [6.463, 5.773, 1.468], [12.473, 14.158, 12.378], [6.168, 4.851, 12.54], [8.92, 6.181, 10.614], [10.706, 1.582, 14.595], [1.013, 11.095, 6.886], [14.211, 9.135, 12.965], [6.103, 10.405, 6.938], [9.592, 6.156, 3.347], [7.806, 13.157, 5.478], [3.894, 8.268, 6.503], [3.128, 12.365, 9.181], [10.17, 9.351, 12.015], [13.197, 12.939, 8.568], [9.607, 9.932, 3.276], [13.493, 9.029, 4.706], [7.672, 0.848, 12.298], [13.305, 0.836, 2.283], [13.16, 7.852, 1.545], [1.847, 2.233, 1.798], [5.557, 11.691, 14.463], [11.461, 12.364, 5.862], [2.761, 4.501, 6.433], [4.454, 4.513, 0.841], [3.207, 9.611, 13.976]], "Se": [[2.898, 5.134, 8.738], [3.498, 6.382, 5.098], [3.216, 11.869, 0.216], [8.326, 10.933, 6.143], [9.202, 8.056, 4.892], [6.025, 8.104, 7.609], [3.006, 12.754, 6.737], [6.868, 0.058, 7.098], [9.43, 3.88, 10.771], [14.21, 2.748, 1.231], [9.923, 13.846, 4.616], [0.388, 11.648, 9.326], [2.596, 8.203, 1.196], [0.398, 14.105, 12.91], [3.95, 5.337, 13.273], [7.788, 4.832, 14.297], [12.475, 1.516, 4.422], [13.121, 0.387, 9.897], [8.495, 0.674, 14.527], [10.82, 4.842, 5.198], [2.51, 4.506, 2.19], [2.048, 0.821, 3.765], [14.488, 10.881, 0.041], [13.227, 6.857, 3.706], [7.455, 3.963, 7.182], [10.085, 7.047, 12.526], [13.169, 8.927, 6.99], [13.617, 13.455, 6.271], [0.936, 10.009, 3.945], [2.355, 9.133, 8.119], [11.902, 1.989, 12.649], [6.68, 8.092, 1.789], [11.938, 10.747, 3.956], [11.631, 14.28, 1.081], [6.546, 6.476, 10.847]], "Te": [[8.355, 1.693, 3.793], [13.754, 6.689, 13.933], [4.026, 2.275, 6.071], [10.689, 8.559, 1.172], [14.43, 2.688, 7.704], [0.295, 4.353, 5.612], [3.059, 1.112, 14.411], [13.879, 6.578, 9.662], [12.553, 10.014, 11.122], [6.011, 13.29, 12.33], [10.827, 11.825, 8.384], [7.363, 11.882, 1.755], [5.896, 11.989, 8.944], [10.856, 3.873, 1.321], [4.53, 10.177, 4.825], [5.904, 2.507, 11.391], [7.113, 4.906, 3.83], [9.656, 11.117, 13.95], [5.909, 13.341, 3.708], [0.576, 3.314, 11.764], [0.489, 13.673, 2.691], [10.605, 1.472, 7.608], [5.67, 9.434, 13.166], [8.266, 10.089, 10.341], [9.55, 7.27, 8.344], [2.893, 0.601, 9.647], [5.38, 2.075, 0.899], [1.933, 9.095, 11.795], [9.237, 14.312, 10.506]]}}, "run_times": ["melt and quench on a learned NEP in LAMMPS, and an anneal on PET-MAD-S 1.6, 6 runs (100 atoms): 659 to 703 s each on 4 vCPUs (Intel Xeon).", "r²SCAN+rVV10 relaxation in VASP, 6 runs (100 atoms): 804 to 2,987 s each on 16 vCPUs (AMD EPYC, Intel Xeon).", "r²SCAN response to a field in VASP, 4 runs (100 atoms): 1,611 to 4,691 s each on 16 vCPUs (AMD EPYC, Intel Xeon).", "r²SCAN+rVV10 force constants in VASP, 4 runs (100 atoms): 386 to 636 s each on 16 vCPUs (AMD EPYC, Intel Xeon).", "r²SCAN+rVV10 elastic constants in VASP, 6 runs (100 atoms): 701 to 976 s each on 16 vCPUs (AMD EPYC, Intel Xeon).", "HSE06 levels in VASP, 4 runs (100 atoms): 184 to 280 s each on 16 vCPUs (AMD EPYC, Intel Xeon).", "r²SCAN optical spectrum in VASP, 4 runs (100 atoms): 432 to 560 s each on 16 vCPUs (AMD EPYC, Intel Xeon)."]}